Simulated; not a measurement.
{"formula": "C30H28N2S16", "space_group": "P-1", "property": "electric field gradients and quadrupole couplings", "method": {"name": "r²SCAN+rVV10", "program": "dft", "known_error": "In our tests on 74 crystals, 83 quadrupole couplings of various elements lay typically 10% from the measured ones, and within 25% four times in five, though small ones can be far off."}, "notes": ["The gradients are for atoms at rest. Vzz is the tensor's principal value of largest size. A coupling is the size of eQVzz/h, for the isotope's tabulated quadrupole moment Q (Stone, IAEA, INDC(NDS)-0833, 2021). A site's number counts its element's sites in the structure's order.", "Our tests had no ²H, and no ¹⁴N in a molecule. Where water or a CH₃, NH₃ or NH₄ group turns, a measured coupling is an average, and can be far smaller."], "caution": "Some of these results are doubtful; see the notes after them.", "structure": {"cell": {"a": 7.406, "b": 7.677, "c": 17.17, "alpha": 89.41, "beta": 80.83, "gamma": 73.08}, "sites": [["C", "2i", -0.0038, 0.2908, 0.0579], ["C", "2i", 0.0517, 0.4015, 0.9996], ["C", "2i", 0.0509, 0.9895, 0.1211], ["C", "2i", 0.0987, 0.1072, 0.0565], ["C", "2i", 0.0998, 0.6935, 0.459], ["C", "2i", 0.1042, 0.2198, 0.2295], ["C", "2i", 0.1442, 0.4715, 0.7209], ["C", "2i", 0.1973, 0.3472, 0.2115], ["C", "2i", 0.2528, 0.0417, 0.9958], ["C", "2i", 0.2967, 0.1611, 0.9398], ["C", "2i", 0.3076, 0.3345, 0.7011], ["C", "2i", 0.3509, 0.8485, 0.3657], ["C", "2i", 0.4249, 0.5087, 0.1115], ["C", "2i", 0.4482, 0.9739, 0.3512], ["C", "2i", 0.5059, 0.7802, 0.5435], ["H", "2i", 0.0434, 0.2706, 0.5061], ["H", "2i", 0.0999, 0.9655, 0.8524], ["H", "2i", 0.0888, 0.8464, 0.1021], ["H", "2i", 0.1234, 0.6501, 0.8956], ["H", "2i", 0.1144, 0.5874, 0.4147], ["H", "2i", 0.2036, 0.6486, 0.4989], ["H", "2i", 0.3386, 0.9, 0.9919], ["H", "2i", 0.3159, 0.5393, 0.0734], ["H", "2i", 0.3549, 0.8528, 0.5622], ["H", "2i", 0.4154, 0.1123, 0.8915], ["H", "2i", 0.4033, 0.6212, 0.1536], ["H", "2i", 0.4336, 0.5142, 0.9237], ["H", "2i", 0.4386, 0.1669, 0.5114], ["H", "2i", 0.4783, 0.3644, 0.4649], ["N", "2i", 0.1999, 0.3376, 0.9411], ["S", "2i", 0.0763, 0.5704, 0.247], ["S", "2i", 0.1158, 0.9034, 0.4136], ["S", "2i", 0.1279, 0.7037, 0.7149], ["S", "2i", 0.1934, 0.9915, 0.1998], ["S", "2i", 0.3203, 0.1028, 0.705], ["S", "2i", 0.3578, 0.2039, 0.3792], ["S", "2i", 0.4305, 0.2992, 0.1615], ["S", "2i", 0.4692, 0.6264, 0.3281]], "relaxed_in": "r²SCAN+rVV10", "starting_structure": "a measured one from the Crystallography Open Database"}, "values": {"sites": {"C1": {"Vzz_1e21_V_per_m2": 2.83, "asymmetry": 0.01}, "C2": {"Vzz_1e21_V_per_m2": 2.7, "asymmetry": 0.42}, "C3": {"Vzz_1e21_V_per_m2": 2.51, "asymmetry": 0.38}, "C4": {"Vzz_1e21_V_per_m2": 3.43, "asymmetry": 0.33}, "C5": {"Vzz_1e21_V_per_m2": 2.79, "asymmetry": 0.07}, "C6": {"Vzz_1e21_V_per_m2": 2.0, "asymmetry": 0.42}, "C7": {"Vzz_1e21_V_per_m2": 2.45, "asymmetry": 0.43}, "C8": {"Vzz_1e21_V_per_m2": -1.49, "asymmetry": 0.8}, "C9": {"Vzz_1e21_V_per_m2": 2.68, "asymmetry": 0.23}, "C10": {"Vzz_1e21_V_per_m2": 3.18, "asymmetry": 0.6}, "C11": {"Vzz_1e21_V_per_m2": 2.47, "asymmetry": 0.49}, "C12": {"Vzz_1e21_V_per_m2": -1.45, "asymmetry": 0.95}, "C13": {"Vzz_1e21_V_per_m2": 2.76, "asymmetry": 0.06}, "C14": {"Vzz_1e21_V_per_m2": 2.01, "asymmetry": 0.4}, "C15": {"Vzz_1e21_V_per_m2": 2.57, "asymmetry": 0.1}, "H1": {"Vzz_1e21_V_per_m2": 2.73, "asymmetry": 0.05, "isotope": "2H", "quadrupole_coupling_size_MHz": 0.188, "highest_NQR_line_MHz": 0.144}, "H2": {"Vzz_1e21_V_per_m2": 2.71, "asymmetry": 0.02, "isotope": "2H", "quadrupole_coupling_size_MHz": 0.188, "highest_NQR_line_MHz": 0.142}, "H3": {"Vzz_1e21_V_per_m2": 2.75, "asymmetry": 0.02, "isotope": "2H", "quadrupole_coupling_size_MHz": 0.19, "highest_NQR_line_MHz": 0.144}, "H4": {"Vzz_1e21_V_per_m2": 2.84, "asymmetry": 0.04, "isotope": "2H", "quadrupole_coupling_size_MHz": 0.196, "highest_NQR_line_MHz": 0.149}, "H5": {"Vzz_1e21_V_per_m2": 2.75, "asymmetry": 0.03, "isotope": "2H", "quadrupole_coupling_size_MHz": 0.19, "highest_NQR_line_MHz": 0.144}, "H6": {"Vzz_1e21_V_per_m2": 2.82, "asymmetry": 0.04, "isotope": "2H", "quadrupole_coupling_size_MHz": 0.195, "highest_NQR_line_MHz": 0.148}, "H7": {"Vzz_1e21_V_per_m2": 2.87, "asymmetry": 0.06, "isotope": "2H", "quadrupole_coupling_size_MHz": 0.199, "highest_NQR_line_MHz": 0.152}, "H8": {"Vzz_1e21_V_per_m2": 2.81, "asymmetry": 0.03, "isotope": "2H", "quadrupole_coupling_size_MHz": 0.194, "highest_NQR_line_MHz": 0.147}, "H9": {"Vzz_1e21_V_per_m2": 2.76, "asymmetry": 0.03, "isotope": "2H", "quadrupole_coupling_size_MHz": 0.191, "highest_NQR_line_MHz": 0.144}, "H10": {"Vzz_1e21_V_per_m2": 2.72, "asymmetry": 0.07, "isotope": "2H", "quadrupole_coupling_size_MHz": 0.188, "highest_NQR_line_MHz": 0.144}, "H11": {"Vzz_1e21_V_per_m2": 2.75, "asymmetry": 0.03, "isotope": "2H", "quadrupole_coupling_size_MHz": 0.19, "highest_NQR_line_MHz": 0.144}, "H12": {"Vzz_1e21_V_per_m2": 2.76, "asymmetry": 0.06, "isotope": "2H", "quadrupole_coupling_size_MHz": 0.191, "highest_NQR_line_MHz": 0.146}, "H13": {"Vzz_1e21_V_per_m2": 2.8, "asymmetry": 0.02, "isotope": "2H", "quadrupole_coupling_size_MHz": 0.194, "highest_NQR_line_MHz": 0.146}, "H14": {"Vzz_1e21_V_per_m2": 2.82, "asymmetry": 0.04, "isotope": "2H", "quadrupole_coupling_size_MHz": 0.195, "highest_NQR_line_MHz": 0.148}, "N": {"Vzz_1e21_V_per_m2": -9.74, "asymmetry": 0.26, "Vzz_axis": "at 58° to its shortest bond (to C)", "isotope": "14N", "quadrupole_coupling_size_MHz": 4.81, "highest_NQR_line_MHz": 3.92}, "S1": {"Vzz_1e21_V_per_m2": -21.5, "asymmetry": 0.89, "isotope": "33S", "quadrupole_coupling_size_MHz": 36.0, "highest_NQR_line_MHz": 20.3}, "S2": {"Vzz_1e21_V_per_m2": -24.8, "asymmetry": 0.74, "isotope": "33S", "quadrupole_coupling_size_MHz": 41.6, "highest_NQR_line_MHz": 22.6}, "S3": {"Vzz_1e21_V_per_m2": -22.5, "asymmetry": 0.84, "isotope": "33S", "quadrupole_coupling_size_MHz": 37.7, "highest_NQR_line_MHz": 21.0}, "S4": {"Vzz_1e21_V_per_m2": -27.3, "asymmetry": 0.61, "isotope": "33S", "quadrupole_coupling_size_MHz": 45.8, "highest_NQR_line_MHz": 24.3}, "S5": {"Vzz_1e21_V_per_m2": -22.5, "asymmetry": 0.84, "isotope": "33S", "quadrupole_coupling_size_MHz": 37.7, "highest_NQR_line_MHz": 21.0}, "S6": {"Vzz_1e21_V_per_m2": -26.9, "asymmetry": 0.65, "isotope": "33S", "quadrupole_coupling_size_MHz": 45.1, "highest_NQR_line_MHz": 24.1}, "S7": {"Vzz_1e21_V_per_m2": -25.3, "asymmetry": 0.71, "isotope": "33S", "quadrupole_coupling_size_MHz": 42.5, "highest_NQR_line_MHz": 23.0}, "S8": {"Vzz_1e21_V_per_m2": -21.5, "asymmetry": 0.89, "isotope": "33S", "quadrupole_coupling_size_MHz": 36.0, "highest_NQR_line_MHz": 20.3}}}, "ground_state": {"method": "r²SCAN+rVV10", "program": "dft", "energy_above_hull_meV_per_atom": 217, "magnetic_order": "none"}, "notes_on_the_results": {"notes": ["By Löwdin's projections, N's p orbital along the axis of Vzz holds 1.62 electrons, and the two across it 1.15 each on average. These counts move charge from anions to cations, so they compare only between sites with like neighbours, and to about 0.03 electron. In our tests such counts followed large changes of a gradient, but not always those of about 10%.", "Where the asymmetry is near 1, Vzz's sign and axis say little.", "The remaining notes are on the crystal's structure and ground state.", "In our tests on crystals of molecules, so narrow a gap in r²SCAN+rVV10 was typically 25 to 40% narrower than HSE06's, which may itself be too narrow."]}, "run_times": {"this_property": ["r²SCAN+rVV10 single point with electric field gradients (76 atoms, 50 k-points): 54 s on 16 vCPUs (Intel Xeon).", "r²SCAN+rVV10 single point (76 atoms, 50 k-points): 88 s on 16 vCPUs (Intel Xeon).", "Together these used 38 vCPU-minutes."]}}